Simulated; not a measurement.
{"formula": "MgGa2Br8", "space_group": "C2/m", "property": "refractive index and optical absorption", "method": {"name": "r²SCAN+rVV10 by independent particles, moved to HSE06's gap, without excitons, local fields, phonons or spin–orbit coupling", "program": "dft", "known_error": "In our tests on 54 crystals with direct gaps over 1.2 eV, it missed the refractive index measured below the gap by 3% on average, while Abbe numbers were about a quarter too high, and absorption near the edge was often only half the measured."}, "notes": ["Local fields would lower the index and the absorption most for light polarised perpendicular to its chains.", "The onsets rest on HSE06's gap, which is too narrow in such halides, and leave out excitons, which lower a real edge and so take back part of that error. In our tests on five, that gap lay from 1.5 eV under the measured edge of absorption to 0.3 above it.", "The remaining notes are on the crystal's structure and ground state.", "The gap of a halide in r²SCAN+rVV10 is typically 25 to 35% too narrow, by our tests."], "caution": "Some of these results are doubtful; see the notes after them.", "values": {"refractive_index_at_long_wavelengths": 1.85, "electronic_permittivity": 3.43, "refractive_index_at_589_nm": 1.89, "refractive_index_at_589_nm_by_polarisation": {"along b": 1.85, "at 43° from a": 1.91, "at 41° from c": 1.92}, "birefringence_at_long_wavelengths": 0.065, "birefringence_at_589_nm": 0.071, "abbe_number": 29, "onset_of_direct_absorption_at_1_per_μm_eV": 4.32, "onset_above_band_gap_eV": 0.08, "onset_of_direct_absorption_at_10_per_μm_eV": 5.17, "direct_absorption_at_589_nm_per_μm": 0, "efficiency_of_an_ideal_solar_cell_0.5_μm_thick_by_direct_absorption_percent": 0.0}, "structure": {"cell": {"a": 13.319, "b": 8.052, "c": 6.292, "beta": 92.79}, "sites": [["Mg", "2a", 0, 0, 0], ["Ga", "4i", 0.1775, 0, 0.6222], ["Br", "4i", 0.1741, 0, 0.2485], ["Br", "4i", 0.3426, 0, 0.7392], ["Br", "8j", 0.0852, 0.2255, 0.758]], "relaxed_in": "r²SCAN+rVV10", "starting_structure": "a calculated one from the Alexandria database"}, "ground_state": {"method": "r²SCAN+rVV10", "program": "dft", "energy_above_hull_meV_per_atom": 7, "magnetic_order": "none"}, "notes_on_the_results": {"notes": ["Every transition is moved up by 0.76 eV, which makes the least direct gap 4.26 eV, as in HSE06. That is also its band gap, to within 0.02 eV.", "The transition across r²SCAN+rVV10's least direct gap, at Γ, is allowed: its Kane energy 2|p|²/m is 1.04 eV, as a mean over polarisations. That is summed over the 2 transitions within about 0.03 eV of the lowest. Another strong transition lies only 0.06 eV higher, and isn't counted.", "Some polarisation reaches 1 per μm at 4.27 eV, and at 4.52 eV all of them do, a spread of 0.25 eV. The first polarisation lies along b and the last at 8° from a, 90° apart.", "Up to 11 eV, the mean ε₂, smoothed by 0.1 eV, has peaks of 4.5 at 7.7 eV and 5.7 at 9.4 eV.", "Spin–orbit coupling, which is left out, narrows the least direct gap by 0.16 eV, and may move the onsets by as much.", "The remaining notes are on the crystal's structure and ground state.", "The crystal's relaxation moved far from the starting structure.", "The crystal lies 7 meV per atom above another structure of this formula, one built by analogy with a form of MgAl₂Cl₈, in space group C2/c."]}, "run_times": {"this_property": ["HSE06 single point with band energies (11 atoms, 18 k-points, bands at 6 k-points): 14 s on 16 vCPUs (Intel Xeon).", "r²SCAN+rVV10 single point with independent-particle optics (11 atoms, 50 k-points, 106 bands, k·p interpolation between the k-points): 74 s on 4 vCPUs (Intel Xeon).", "r²SCAN+rVV10 single point with independent-particle optics (11 atoms, 50 k-points, 1 k-point for the optics, 29 empty bands): 45 s on 4 vCPUs (Intel Xeon).", "Together these used 12 vCPU-minutes."]}}